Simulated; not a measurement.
{"formula": "CuBS2", "space_group": "I-42d", "property": "lattice thermal conductivity", "of": {"temperature_K": 300}, "method": {"name": "the phonons' Boltzmann equation with three-phonon, four-phonon and isotope scattering, and wave-like tunnelling between branches, on forces from r²SCAN", "program": "The DFT code, phono3py 4.13 and FourPhonon 1.3, with our own scripts for the force constants", "known_error": "In our test of r²SCAN near 300 K on 44 crystals that are bonded in three dimensions, it lay typically 13% above single crystals' measured values and 50% above polycrystals', and one in ten was off by a factor of 2."}, "notes": ["The crystal is taken as perfectly ordered, and any mixing of its elements on one kind of site, as in a solid solution, would usually lower the conductivity, and greatly if their masses differ widely.", "The conductivity is a mean over directions, for the perfect lattice as it is at 0 K, whether or not that survives to this temperature.", "The force constants were fitted to the forces in 140 randomly displaced supercells, with Born charges found by perturbation theory with r²SCAN.", "The strongest bonds set the cubic forces' share, which says little of a loosely held atom.", "The carriers' medians are weighted by the heat that each mode carries, and that of the free path needn't be the product of the other two. These medians follow whichever modes still carry the heat, so more scattering can raise them.", "Branches are counted from the lowest at each wavevector.", "The phonons' mesh has 1,210 wavevectors, and a listed mode's share of the heat is that of all its equivalent wavevectors together. The modes nearest Γ also stand for the longer waves that the mesh misses, so their shares, and those of the lowest frequencies, depend on the mesh.", "Tunnelling between branches is in the conductivity, and is left out of the shares of the heat and of the medians. Tunnelling isn't calculated again for any figure in grains, with one isotope or without four-phonon scattering.", "The grains' walls are taken to scatter every phonon.", "Wavevectors q are in the reciprocal axes of the conventional cell.", "The remaining notes are on the crystal's structure and ground state.", "r²SCAN puts Cu's and Ag's filled d levels too high, so such a compound's gap is typically 0.6 to 1.1 eV too narrow, and can close."], "structure": {"cell": {"a": 4.988, "c": 9.041}, "sites": [["Cu", "4a", 0, 0, 0], ["B", "4b", 0, 0, 0.5], ["S", "8d", 0.303, 0.25, 0.125]], "relaxed_in": "r²SCAN", "starting_structure": "a calculated one from the Materials Project"}, "values": {"conductivity_W_per_m_K": 12, "conductivity_by_axis_W_per_m_K": {"a": 11, "b": 11, "c": 13}, "isotopically_pure_conductivity_W_per_m_K": 12, "conductivity_in_100_nm_grains_W_per_m_K": 4.5, "lattice_thermal_diffusivity_mm2_per_s": 5.0, "isochoric_heat_capacity_MJ_per_m3_K": 2.31, "heat_carriers": {"median_free_path_nm": 220, "median_speed_km_per_s": 3.8, "median_lifetime_ps": 47, "percent_of_heat_capacity_that_carries_half_the_heat": 0.31}, "frequency_below_which_heat_is_carried_cm-1": {"50%": 54, "90%": 101}, "percent_of_heat_by_frequency_cm-1": {"0 to 50": 45, "50 to 100": 45, "100 to 150": 3, "150 to 200": 0, "200 to 250": 1, "250 to 300": 2, "over 300": 4}, "percent_of_heat_by_branch": {"1": 36, "2": 26, "3": 28, "4": 0, "5": 1, "6": 0, "7 to 24": 7}, "modes_that_carry_the_most_heat": [{"branch": 3, "at": "q = (1/11, 0, 0)", "equivalent_wavevectors": 4, "frequency_cm-1": 41, "speed_km_per_s": 6.6, "lifetime_ps": 110, "percent_of_heat": 8.6}, {"branch": 3, "at": "q = (0, 0, 1/5)", "equivalent_wavevectors": 2, "frequency_cm-1": 48, "speed_km_per_s": 6.1, "lifetime_ps": 150, "percent_of_heat": 6.5}, {"branch": 1, "at": "q = (1/11, 0, 1/5)", "equivalent_wavevectors": 8, "frequency_cm-1": 32, "speed_km_per_s": 3.3, "lifetime_ps": 150, "percent_of_heat": 5.7}, {"branch": 3, "at": "q = (1/11, 0, 1/5)", "equivalent_wavevectors": 8, "frequency_cm-1": 67, "speed_km_per_s": 6.1, "lifetime_ps": 42, "percent_of_heat": 5.5}, {"branch": 2, "at": "q = (1/11, 0, 0)", "equivalent_wavevectors": 4, "frequency_cm-1": 29, "speed_km_per_s": 4.6, "lifetime_ps": 110, "percent_of_heat": 4.1}, {"branch": 2, "at": "q = (1/11, 0, 1/5)", "equivalent_wavevectors": 8, "frequency_cm-1": 44, "speed_km_per_s": 4.3, "lifetime_ps": 48, "percent_of_heat": 3.1}, {"branch": 1, "at": "q = (1/11, 1/11, 1/5)", "equivalent_wavevectors": 8, "frequency_cm-1": 41, "speed_km_per_s": 3.4, "lifetime_ps": 82, "percent_of_heat": 2.9}, {"branch": 3, "at": "q = (1/11, 1/11, 0)", "equivalent_wavevectors": 4, "frequency_cm-1": 63, "speed_km_per_s": 6.9, "lifetime_ps": 39, "percent_of_heat": 2.9}], "heat_capacity_weighted_anharmonic_linewidth_percent_of_frequency": 1.6, "cubic_forces_at_classical_thermal_displacements_percent_of_harmonic": 16, "four_phonon_percent_of_heat_carrying_phonons_scattering": 8, "tunnelling_percent_of_conductivity": 2}, "ground_state": {"method": "r²SCAN", "program": "dft", "energy_above_hull_meV_per_atom": 0, "magnetic_order": "none"}, "notes_on_the_results": {"notes": ["The conductivity would be 8% higher without four-phonon scattering, and unchanged in the relaxation-time approximation.", "Our own correction for the longest sound waves, which phono3py's mesh samples poorly, gives 20% of the conductivity.", "A separate calculation of its harmonic spectrum, by frozen waves, found no imaginary mode at its own wavevectors."]}, "run_times": {"this_property": ["Drawing of randomly displaced supercells: 1 s on 4 vCPUs (AMD EPYC).", "r²SCAN single point, 136 runs: from 9 s (24 atoms, 18 k-points) to 40 s (40 atoms, 12 k-points) on 4 vCPUs (AMD EPYC), summing to 41 min.", "r²SCAN single point, 8 runs (40 atoms): from 9 s (16 k-points) to 14 s (24 k-points) on 16 vCPUs (AMD EPYC), summing to 94 s.", "r²SCAN DFPT permittivity and Born charges with their ground state (8 atoms, 128 k-points, 128-point k-mesh for the field's response in a reduced basis): 6.2 min on 4 vCPUs (Intel Xeon).", "phono3py and FourPhonon, phonon Boltzmann transport with three-phonon scattering and randomly sampled four-phonon processes, after a fit of force constants to given forces (8 atoms, 1,210 three-phonon q-points): 2.6 min on 16 vCPUs (Intel Xeon).", "Together these used 4.3 vCPU-hours."]}}